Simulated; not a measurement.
{"series": "decomposition of an adsorbed fragment, as the reaction changes (crystal: GaAs; face: (110); cover of the other sites: none; site: two bonded surface atoms; other atom's group: H)", "what_changes": "the reaction", "about": "These values are gathered from the members' own records, and the series may have further members that aren't given here. A pair of members is compared in the methods that have both. The methods disagree on it if two put it in opposite orders, each by more than any stated margin, and it's otherwise too close to tell if one is within that margin. Signs are counted likewise. A percentage is null where the mean size is within the margin. Agreement between methods doesn't show that they're right.", "quantities": [{"quantity": "the barrier from the lowest earlier minimum on the surface to the saddle, in eV", "methods_and_checks": ["Plane-wave PAW DFT on slabs in the DFT code, with no zero-point terms. A learned potential proposed the structures, r²SCAN+rVV10 converged them, and any other method is a single point on those. This sort of step missed our check against measurements. Against a barrier that we estimated from the measured lifetime of SiH₃ on Si(001) and an assumed prefactor, with zero-point terms added and the lowest of our mechanisms, r²SCAN+rVV10 was 0.34 eV too low (36% of its size). On the same structures the error was 0.34 eV (37%) in HSE06-D3(BJ), 0.53 eV (56%) in rev-vdW-DF2, 0.40 eV (43%) in RPBE. RPBE has no dispersion term, so can put a state that dispersion binds, as it does a large adsorbed molecule, far too high. The methods' agreement is therefore also counted without it."], "members": [{"member": "AsH₂* → AsH* + H*, at two bonded surface atoms (Ga–AsH₂ and As–H)", "note": "Its own record lists a doubt.", "r²SCAN+rVV10": 1.68, "HSE06-D3(BJ)": 1.71, "rev-vdW-DF2": 1.44, "RPBE": 1.55}, {"member": "CH₃* → CH₂* + H*, at two bonded surface atoms (Ga–CH₃ and As–H)", "r²SCAN+rVV10": 3.23, "HSE06-D3(BJ)": 3.4, "rev-vdW-DF2": 3.06, "RPBE": 3.2}, {"member": "PH₂* → PH* + H*, at two bonded surface atoms (Ga–PH₂ and As–H)", "r²SCAN+rVV10": 1.8, "HSE06-D3(BJ)": 1.81, "rev-vdW-DF2": 1.64, "RPBE": 1.81, "ωB97M-V": 2.24}, {"member": "SH* → S* + H*, at two bonded surface atoms (Ga–SH and As–H)", "r²SCAN+rVV10": 1.92, "HSE06-D3(BJ)": 2.01, "rev-vdW-DF2": 1.83, "RPBE": 1.87, "ωB97M-V": 2.26}, {"member": "SiH₃* → SiH₂* + H*, at two bonded surface atoms (Ga–SiH₃ and As–H)", "r²SCAN+rVV10": 1.05, "HSE06-D3(BJ)": 1.07, "rev-vdW-DF2": 0.97, "RPBE": 1.1, "ωB97M-V": 1.33}], "agreement": {"margin": 0.03, "all methods but RPBE": {"on_each_member's_sign": {"agree": 5, "disagree": 0}, "on_each_pair's_order": {"agree": 9, "disagree": 0, "too_close_to_tell": 1}}, "all methods": {"on_each_member's_sign": {"agree": 5, "disagree": 0}, "on_each_pair's_order": {"agree": 9, "disagree": 0, "too_close_to_tell": 1}}, "HSE06-D3(BJ) against r²SCAN+rVV10": {"on_each_member's_sign": {"agree": 5, "disagree": 0}, "on_each_pair's_order": {"agree": 10, "disagree": 0}, "mean_difference": 0.064, "mean_absolute_difference_as_percent_of_the_mean_size": 3.3, "mean_absolute_difference_in_changes_between_members_as_percent_of_their_mean_size": 8.5}, "rev-vdW-DF2 against r²SCAN+rVV10": {"on_each_member's_sign": {"agree": 5, "disagree": 0}, "on_each_pair's_order": {"agree": 10, "disagree": 0}, "mean_difference": -0.148, "mean_absolute_difference_as_percent_of_the_mean_size": 7.6, "mean_absolute_difference_in_changes_between_members_as_percent_of_their_mean_size": 8.7}, "ωB97M-V against r²SCAN+rVV10": {"on_each_member's_sign": {"agree": 3, "disagree": 0}, "on_each_pair's_order": {"agree": 2, "disagree": 0, "too_close_to_tell": 1}, "mean_difference": 0.353, "mean_absolute_difference_as_percent_of_the_mean_size": 22.2, "mean_absolute_difference_in_changes_between_members_as_percent_of_their_mean_size": 18.4}, "RPBE against r²SCAN+rVV10": {"on_each_member's_sign": {"agree": 5, "disagree": 0}, "on_each_pair's_order": {"agree": 10, "disagree": 0}, "mean_difference": -0.03, "mean_absolute_difference_as_percent_of_the_mean_size": 2.8, "mean_absolute_difference_in_changes_between_members_as_percent_of_their_mean_size": 9.1}}}, {"quantity": "the largest rise on the whole way from the reactants to the products, any desorption included, in eV", "methods_and_checks": ["Plane-wave PAW DFT on slabs in the DFT code, with no zero-point terms. A learned potential proposed the structures, r²SCAN+rVV10 converged them, and any other method is a single point on those. This sort of step missed our check against measurements. Against a barrier that we estimated from the measured lifetime of SiH₃ on Si(001) and an assumed prefactor, with zero-point terms added and the lowest of our mechanisms, r²SCAN+rVV10 was 0.34 eV too low (36% of its size). On the same structures the error was 0.34 eV (37%) in HSE06-D3(BJ), 0.53 eV (56%) in rev-vdW-DF2, 0.40 eV (43%) in RPBE. RPBE has no dispersion term, so can put a state that dispersion binds, as it does a large adsorbed molecule, far too high. The methods' agreement is therefore also counted without it."], "members": [{"member": "AsH₂* → AsH* + H*, at two bonded surface atoms (Ga–AsH₂ and As–H)", "note": "Its own record lists a doubt.", "r²SCAN+rVV10": 1.68, "HSE06-D3(BJ)": 1.71, "rev-vdW-DF2": 1.44, "RPBE": 1.55}, {"member": "CH₃* → CH₂* + H*, at two bonded surface atoms (Ga–CH₃ and As–H)", "r²SCAN+rVV10": 3.23, "HSE06-D3(BJ)": 3.4, "rev-vdW-DF2": 3.06, "RPBE": 3.2}, {"member": "PH₂* → PH* + H*, at two bonded surface atoms (Ga–PH₂ and As–H)", "r²SCAN+rVV10": 1.8, "HSE06-D3(BJ)": 1.81, "rev-vdW-DF2": 1.64, "RPBE": 1.81, "ωB97M-V": 2.24}, {"member": "SH* → S* + H*, at two bonded surface atoms (Ga–SH and As–H)", "r²SCAN+rVV10": 1.92, "HSE06-D3(BJ)": 2.01, "rev-vdW-DF2": 1.83, "RPBE": 1.87, "ωB97M-V": 2.26}, {"member": "SiH₃* → SiH₂* + H*, at two bonded surface atoms (Ga–SiH₃ and As–H)", "r²SCAN+rVV10": 1.05, "HSE06-D3(BJ)": 1.07, "rev-vdW-DF2": 0.97, "RPBE": 1.1, "ωB97M-V": 1.33}], "agreement": {"margin": 0.03, "all methods but RPBE": {"on_each_member's_sign": {"agree": 5, "disagree": 0}, "on_each_pair's_order": {"agree": 9, "disagree": 0, "too_close_to_tell": 1}}, "all methods": {"on_each_member's_sign": {"agree": 5, "disagree": 0}, "on_each_pair's_order": {"agree": 9, "disagree": 0, "too_close_to_tell": 1}}, "HSE06-D3(BJ) against r²SCAN+rVV10": {"on_each_member's_sign": {"agree": 5, "disagree": 0}, "on_each_pair's_order": {"agree": 10, "disagree": 0}, "mean_difference": 0.064, "mean_absolute_difference_as_percent_of_the_mean_size": 3.3, "mean_absolute_difference_in_changes_between_members_as_percent_of_their_mean_size": 8.5}, "rev-vdW-DF2 against r²SCAN+rVV10": {"on_each_member's_sign": {"agree": 5, "disagree": 0}, "on_each_pair's_order": {"agree": 10, "disagree": 0}, "mean_difference": -0.148, "mean_absolute_difference_as_percent_of_the_mean_size": 7.6, "mean_absolute_difference_in_changes_between_members_as_percent_of_their_mean_size": 8.7}, "ωB97M-V against r²SCAN+rVV10": {"on_each_member's_sign": {"agree": 3, "disagree": 0}, "on_each_pair's_order": {"agree": 2, "disagree": 0, "too_close_to_tell": 1}, "mean_difference": 0.353, "mean_absolute_difference_as_percent_of_the_mean_size": 22.2, "mean_absolute_difference_in_changes_between_members_as_percent_of_their_mean_size": 18.4}, "RPBE against r²SCAN+rVV10": {"on_each_member's_sign": {"agree": 5, "disagree": 0}, "on_each_pair's_order": {"agree": 10, "disagree": 0}, "mean_difference": -0.03, "mean_absolute_difference_as_percent_of_the_mean_size": 2.8, "mean_absolute_difference_in_changes_between_members_as_percent_of_their_mean_size": 9.1}}}, {"quantity": "the reaction energy, in eV", "methods_and_checks": ["Plane-wave PAW DFT on slabs in the DFT code, with no zero-point terms. A learned potential proposed the structures, r²SCAN+rVV10 converged them, and any other method is a single point on those. This sort of step missed our check against measurements. Against a barrier that we estimated from the measured lifetime of SiH₃ on Si(001) and an assumed prefactor, with zero-point terms added and the lowest of our mechanisms, r²SCAN+rVV10 was 0.34 eV too low (36% of its size). On the same structures the error was 0.34 eV (37%) in HSE06-D3(BJ), 0.53 eV (56%) in rev-vdW-DF2, 0.40 eV (43%) in RPBE. RPBE has no dispersion term, so can put a state that dispersion binds, as it does a large adsorbed molecule, far too high. The methods' agreement is therefore also counted without it."], "members": [{"member": "AsH₂* → AsH* + H*, at two bonded surface atoms (Ga–AsH₂ and As–H)", "note": "Its own record lists a doubt.", "r²SCAN+rVV10": 0.13, "HSE06-D3(BJ)": 0.12, "rev-vdW-DF2": 0.08, "RPBE": 0.19}, {"member": "CH₃* → CH₂* + H*, at two bonded surface atoms (Ga–CH₃ and As–H)", "r²SCAN+rVV10": 1.27, "HSE06-D3(BJ)": 1.31, "rev-vdW-DF2": 1.31, "RPBE": 1.41}, {"member": "PH₂* → PH* + H*, at two bonded surface atoms (Ga–PH₂ and As–H)", "r²SCAN+rVV10": 0.42, "HSE06-D3(BJ)": 0.42, "rev-vdW-DF2": 0.35, "RPBE": 0.46, "ωB97M-V": 0.53}, {"member": "SH* → S* + H*, at two bonded surface atoms (Ga–SH and As–H)", "r²SCAN+rVV10": 0.58, "HSE06-D3(BJ)": 0.6, "rev-vdW-DF2": 0.45, "RPBE": 0.55, "ωB97M-V": 0.65}, {"member": "SiH₃* → SiH₂* + H*, at two bonded surface atoms (Ga–SiH₃ and As–H)", "r²SCAN+rVV10": 0.0, "HSE06-D3(BJ)": -0.02, "rev-vdW-DF2": 0.03, "RPBE": 0.13, "ωB97M-V": 0.08}], "agreement": {"margin": 0.03, "all methods but RPBE": {"on_each_member's_sign": {"agree": 4, "disagree": 0, "too_close_to_tell": 1}, "on_each_pair's_order": {"agree": 10, "disagree": 0}}, "all methods": {"on_each_member's_sign": {"agree": 4, "disagree": 0, "too_close_to_tell": 1}, "on_each_pair's_order": {"agree": 10, "disagree": 0}}, "HSE06-D3(BJ) against r²SCAN+rVV10": {"on_each_member's_sign": {"agree": 4, "disagree": 0, "too_close_to_tell": 1}, "on_each_pair's_order": {"agree": 10, "disagree": 0}, "mean_difference": 0.006, "mean_absolute_difference_as_percent_of_the_mean_size": 3.8, "mean_absolute_difference_in_changes_between_members_as_percent_of_their_mean_size": 5.0}, "rev-vdW-DF2 against r²SCAN+rVV10": {"on_each_member's_sign": {"agree": 4, "disagree": 0, "too_close_to_tell": 1}, "on_each_pair's_order": {"agree": 10, "disagree": 0}, "mean_difference": -0.036, "mean_absolute_difference_as_percent_of_the_mean_size": 13.3, "mean_absolute_difference_in_changes_between_members_as_percent_of_their_mean_size": 14.7}, "ωB97M-V against r²SCAN+rVV10": {"on_each_member's_sign": {"agree": 2, "disagree": 0, "too_close_to_tell": 1}, "on_each_pair's_order": {"agree": 3, "disagree": 0}, "mean_difference": 0.0867, "mean_absolute_difference_as_percent_of_the_mean_size": 26.0, "mean_absolute_difference_in_changes_between_members_as_percent_of_their_mean_size": 6.9}, "RPBE against r²SCAN+rVV10": {"on_each_member's_sign": {"agree": 4, "disagree": 0, "too_close_to_tell": 1}, "on_each_pair's_order": {"agree": 10, "disagree": 0}, "mean_difference": 0.068, "mean_absolute_difference_as_percent_of_the_mean_size": 16.7, "mean_absolute_difference_in_changes_between_members_as_percent_of_their_mean_size": 14.4}}}]}